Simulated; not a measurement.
{"formula": "Sc3RhIr2Sn3", "space_group": "P-62m", "property": "electric field gradients and quadrupole couplings", "method": {"name": "r²SCAN", "program": "dft", "known_error": "These runs use's own PAW data, which differ from the ground state's."}, "notes": ["The gradients are for atoms at rest. Vzz is the tensor's principal value of largest size. A coupling is the size of eQVzz/h, for the isotope's tabulated quadrupole moment Q (Stone, IAEA, INDC(NDS)-0833, 2021).", "Spin–orbit coupling is left out, which can move the gradients at and beside Ir and Sn. In our tests it moved some heavy elements' by next to nothing, and Bi's in Bi₂Se₃ by over half."], "caution": "Some of these results are doubtful; see the notes after them.", "structure": {"cell": {"a": 7.552, "c": 3.397}, "sites": [["Sc", "3f", 0.3965, 0, 0], ["Rh", "1a", 0, 0, 0], ["Ir", "2d", "1/3", "2/3", 0.5], ["Sn", "3g", 0.7248, 0, 0.5]], "relaxed_in": "r²SCAN", "starting_structure": "a calculated one from the Open Quantum Materials Database"}, "values": {"sites": {"Sc": {"Vzz_1e21_V_per_m2": 2.62, "asymmetry": 0.44, "isotope": "45Sc", "quadrupole_coupling_size_MHz": 14.0, "highest_NQR_line_MHz": 2.93}, "Rh": {"Vzz_1e21_V_per_m2": 8.83, "asymmetry": 0.0}, "Ir": {"Vzz_1e21_V_per_m2": 38.8, "asymmetry": 0.0, "Vzz_axis": "along c", "isotope": "191Ir", "quadrupole_coupling_size_MHz": 766, "highest_NQR_line_MHz": 383}, "Sn": {"Vzz_1e21_V_per_m2": 12.8, "asymmetry": 0.28}}}, "ground_state": {"method": "r²SCAN", "program": "dft", "energy_above_hull_meV_per_atom": 0, "magnetic_order": "none"}, "notes_on_the_results": {"notes": ["At Ir, a coarser mesh of k-points changes the gradient by 7%.", "By Löwdin's projections in the DFT code, Ir's d orbitals hold 8.18 electrons, and dxy + dx²−y² − (dxz + dyz)/2 − dz² is +0.05, with z along the axis of Vzz. These counts move charge from anions to cations, so they compare only between sites with like neighbours, and to about 0.03 electron. A positive imbalance makes Vzz more positive, but uneven p orbitals, which aren't counted, often outweigh it.", "The gradient at Ir is less sure than the known error says.", "At Sc, Rh and Sn, a coarser mesh of k-points may change the gradient by up to a quarter, or by 0.04 × 10²¹ V/m² where it is small."]}, "run_times": {"this_property": ["r²SCAN single point with electric field gradients (9 atoms, 2,904 k-points): 79 s on 4 vCPUs (Intel Xeon).", "r²SCAN single point with electric field gradients on a coarser k-mesh as a check (9 atoms, 1,539 k-points): 1.7 min on 4 vCPUs (Intel Xeon).", "r²SCAN single point (9 atoms, 735 k-points): 30 s on 4 vCPUs (AMD EPYC).", "Together these used 14 vCPU-minutes."]}}